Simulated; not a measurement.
{"formula": "Sc2Co3Ru", "space_group": "P6_3/mmc", "property": "relaxed structure and formation energy", "method": {"name": "r²SCAN", "program": "dft", "known_error": "On magnetic metals in our tests, it missed measured formation enthalpies by 0.08 eV per atom and volumes by 2% on average. Its competing phases and elements may have used any of our builds. Put on one zero, their energies agreed within 0.13 meV per atom in nine of ten, but about one magnetic run in fifty ended in another state."}, "notes": ["A learned potential took the relaxation's first steps, and DFT finished it. No distortion of lower symmetry was looked for, except any that an order of spins or orbitals brings, so the crystal may be unstable against one.", "The hull is built from a list of measured and predicted phases of these elements, in the same method. Most of those were relaxed by a learned potential and then loosely by DFT, which in a few left the potential's cell as it was.", "In our tests the cohesive energies of 22 transition metals missed by 0.4 eV per atom on average, and a compound carries its elements' errors in proportion.", "The states at the Fermi level are averaged over about 0.1 eV.", "The formation energy is relative to hcp Sc (ferromagnetic in r²SCAN, unlike the real metal; the moments lower that metal by about 40 meV per Sc atom), ferromagnetic fcc Co (lower in r²SCAN than its usual form) and hcp Ru.", "Our list of phases has no other structure of this formula, so none was compared.", "r²SCAN puts the magnetic metals Cr, Fe and Co too low in energy beside many of their compounds, so one that has been made can seem unstable, most of all where that element is among its competing phases. In our tests, the formation energies of CoSb, Co₂P, Zr₂Co, HfCo₂, FeGe, FeSi and Cr₃Si lay about 0.1 to 0.2 eV per atom above measured ones, but those of Pt's alloys with Cr or Fe (CrPt₃, FePt, FePt₃ and Fe₃Pt) lay about as far below.", "r²SCAN can give a metal moments that are too large, or that the real one lacks, and can choose the wrong order."], "structure": {"cell": {"a": 4.848, "c": 8.453}, "sites": [["Sc", "4f", "1/3", "2/3", 0.0654], ["Co", "6h", 0.8298, 0.6596, 0.25], ["Ru", "2a", 0, 0, 0]], "relaxed_in": "r²SCAN", "before_relaxation": {"source": "a calculated one from the Open Quantum Materials Database", "space_group": "P6_3/mmc", "cell": {"a": 4.855, "c": 8.199}, "sites": [["Sc", "4f", "1/3", "2/3", 0.0676], ["Co", "6h", 0.8288, 0.6576, 0.25], ["Ru", "2a", 0, 0, 0]]}}, "values": {"formation_energy_eV_per_atom": -0.318, "energy_above_hull_meV_per_atom": 6, "cohesive_energy_eV_per_atom": 5.07, "band_gap_eV": 0.0, "states_at_fermi_level_per_eV_per_atom": 0.81, "unenhanced_sommerfeld_coefficient_mJ_per_K2_per_mol_of_atoms": 1.91, "density_g_per_cm3": 7.1, "volume_Å3_per_atom": 14.34, "magnetic_order": "ferromagnetic", "kind_of_order_is_decided_in_this_method": true, "net_moment_μB_per_formula_unit": 4.2, "dimensions_of_bonding": 3, "is_polar": false, "nearest_neighbours_Å": {"Co–Co": 2.37, "Co–Ru": 2.55, "Sc–Ru": 2.85}, "neighbours": {"Sc": "3 Ru at 2.85 Å, 9 Co (6 at 2.88 and 3 at 3.00 Å) and 4 Sc (3 at 3.01 and 1 at 3.12 Å)", "Co": "4 Co (2 at 2.37 and 2 at 2.47 Å), 2 Ru at 2.55 Å and 6 Sc (4 at 2.88 and 2 at 3.00 Å) [icosahedron]", "Ru": "6 Co at 2.55 Å and 6 Sc at 2.85 Å [icosahedron]"}, "lowest_mixture_of_other_formulas": [{"formula": "ScCo2", "space_group": "Fd-3m", "share_of_atoms": 0.5, "formation_energy_eV_per_atom": -0.275, "structure_is_from": "the Materials Project"}, {"formula": "ScRu", "space_group": "Pm-3m", "share_of_atoms": 0.333, "formation_energy_eV_per_atom": -0.559, "structure_is_from": "the Materials Project"}, {"formula": "Co", "share_of_atoms": 0.167}], "energy_above_that_mixture_meV_per_atom": 6}, "notes_on_the_results": {"notes": ["The relaxed crystal is itself among the listed phases, one from OQMD."]}, "run_times": {"relaxation_and_ground_state": ["The learned potential PET-OMat, first guess at the structure, which DFT may not use (12 atoms): 9 s on 4 vCPUs (AMD EPYC).", "r²SCAN single point, 6 runs (12 atoms): from 9 s (320 k-points, light settings) to 31 s (320 k-points, spin-polarised, light settings) on 4 vCPUs (AMD EPYC), summing to 1.8 min.", "r²SCAN single point, 9 runs (spin-polarised): from 16 s (12 atoms, 600 k-points) to 43 s (12 atoms, 320 k-points, light settings) on 16 vCPUs, summing to 4.2 min.", "r²SCAN relaxation, 4 runs (spin-polarised): from 24 s (12 atoms, 320 k-points, 9 steps) to 48 s (24 atoms, 192 k-points, 5 steps) on 16 vCPUs (AMD EPYC), summing to 2.4 min.", "r²SCAN single point (24 atoms, 160 k-points, spin-polarised, light settings): 89 s on 16 vCPUs (Intel Xeon).", "r²SCAN single point with band energies (12 atoms, 600 k-points, bands at 128 k-points, spin-polarised): 22 s on 16 vCPUs (AMD EPYC).", "Together these used 2.4 vCPU-hours."]}}